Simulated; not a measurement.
{"formula": "Rb2CrI5", "space_group": "Cm", "property": "effective masses", "method": {"name": "r²SCAN+U+rVV10 without spin–orbit coupling or phonons, as the bare bands' conductivity masses, averaged over each edge's carriers at 300 K", "program": "The DFT code and BoltzTraP2 26.3.1"}, "notes": ["A carrier's mass is the harmonic mean over directions.", "The distance to the next band is the least at one k-point, among the states within 0.1 eV of the edge.", "The masses are averaged over magnetic domains.", "Spin–orbit coupling on its heavy atoms can change the masses markedly.", "The moments are held in their order, which a real crystal may have lost at 300 K. Another order, even of nearly the same energy, can halve or double a heavy mass.", "These masses can depend strongly on the U, and with the same U two codes differed by a quarter in one of our tests. Real carriers in such a crystal may hop as small polarons, which are left out.", "The remaining notes are on the crystal's structure and ground state.", "In our tests on five chlorides and bromides, the gap in r²SCAN with a U was up to 1.5 eV too narrow.", "With spin–orbit coupling a gap in r²SCAN+U+rVV10 is usually too narrow, so it needn't be nearer the real one than the gap without.", "r²SCAN+U+rVV10 can choose the wrong magnetic order, or give one to a crystal that really has none."], "caution": "Some of these results are doubtful; see the notes after them.", "values": {"electron_mass_mₑ": 4.2, "electron_masses_by_direction_mₑ": {"at 3° from [10−1]": 3.2, "along b": 4.3, "at 17° from [101]": 5.8}, "electron_density_of_states_mass_mₑ": 3.1, "effective_density_of_conduction_states_at_300_K_per_cm3": 1.3e+20, "distance_to_the_next_conduction_band_of_its_spin_eV": 0.74, "hole_mass_mₑ": 0.98, "hole_masses_by_direction_mₑ": {"along b": 0.8, "at 3° from a": 1.1, "at 3° from the normal to the ab plane": 1.1}, "hole_density_of_states_mass_mₑ": 3.3, "effective_density_of_valence_states_at_300_K_per_cm3": 1.5e+20, "distance_to_the_next_valence_band_of_its_spin_eV": 0.0}, "structure": {"cell": {"a": 10.1, "b": 11.766, "c": 7.667, "beta": 130.27}, "sites": [["Rb", "4b", 0, 0.2396, 0], ["Cr", "2a", 0.4676, 0, 0.4947], ["I", "2a", 0.1942, 0, 0.4596], ["I", "2a", 0.2915, 0, 0.0382], ["I", "2a", 0.7092, 0, 0.9576], ["I", "4b", 0.002, 0.271, 0.4997]], "relaxed_in": "r²SCAN+U+rVV10 (U = 1 eV on Cr)", "starting_structure": "a calculated one from the Alexandria database"}, "ground_state": {"method": "r²SCAN+U+rVV10", "program": "dft", "energy_above_hull_meV_per_atom": 65, "magnetic_order": "antiferromagnetic"}, "notes_on_the_results": {"notes": ["The gap of these bands, 0.84 eV, is well under HSE06's, 1.48, but HSE06 can overstate the gaps of such compounds, so either may be the nearer.", "The magnetic cell is twice as large as the crystal's primitive cell. That folds the bands, so the next band can be the same one, brought from another wavevector.", "The remaining notes are on the crystal's structure and ground state.", "In its magnetic order, a distortion strains the crystal by up to 0.2% and shifts atoms by up to 0.04 Å, which is averaged out in the structure that is given."], "on_the_method": {"known_error": "We have no test on magnets or on bands as narrow as its electrons', whose masses depend strongly on the functional and the U, and whose real carriers often hop as small polarons."}}, "run_times": {"this_property": ["r²SCAN+U+rVV10 single point with band energies, 6 runs (16 atoms, 64 k-points, spin-polarised): from 1.9 min (bands at 46 k-points) to 8.3 min (bands at 320 k-points) on 16 vCPUs (Intel Xeon), summing to 34 min.", "BoltzTraP2, band interpolation and Boltzmann transport (16 atoms, 14 bands, 648 irreducible k-points): 24 s on 4 vCPUs (AMD EPYC).", "Together these used 9.2 vCPU-hours."]}}